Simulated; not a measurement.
{"formula": "La3SbS6", "space_group": "Cmc2_1", "property": "point defect", "of": {"defect": "Mg on La's site", "site": ["La", "8b", 0.186, 0.3979, 0.0814]}, "method": {"name": "HSE06 supercell at one k-point, with the atoms held where r²SCAN+rVV10 left them after a search in PBEsol, and corrected for its size", "program": "VASP 6.6.1, with our DFT code for the band gap and the permittivities, and pydefect 0.10.1 for the correction", "known_error": "Only two deep acceptors' levels were checked, which were 0.06 and 0.13 eV deeper than measured; it binds localised holes less deeply than our study in r²SCAN, by up to 2 eV in the widest gaps."}, "notes": ["Charges from +1 to −1 were calculated, in a supercell of 60 atoms whose images lie 11.3 Å apart. There, at one mean-value k-point, away from Γ, VASP relaxed eleven defect structures with PBEsol, and then, with r²SCAN+rVV10, the best at each charge that the defect held. A relaxation stops, often at its first step in the second functional, once it is predicted to gain under 4 meV more in the first or 8 meV in the second, and that gain is counted. One that runs out of steps may have up to 50 meV left. The size correction (after Kumagai and Oba) uses a static permittivity of 14 to 35 by axis. Of two sites it is on the one that is lowest at a charge of −1, by 0.61 eV in PBEsol. Its other charges were started only there, and on another site its levels may differ.", "This Mg has no valence electron left to give once the defect's charge is −1, so at +1 the further holes are on the host's atoms. Only the nearest neighbours are listed, so longer bonds may be left out.", "The remaining notes are on the crystal's structure and ground state.", "The gap in r²SCAN+rVV10 is typically 20 to 30% too narrow, by our tests."], "caution": "Some of these results are doubtful; see the notes after them.", "structure": {"cell": {"a": 11.065, "b": 13.846, "c": 7.078}, "sites": [["La", "4a", 0, 0.0998, 0], ["La", "8b", 0.186, 0.3979, 0.0814], ["Sb", "4a", 0, 0.326, 0.6091], ["S", "4a", 0, 0.2699, 0.2306], ["S", "4a", 0, 0.4849, 0.8358], ["S", "8b", 0.162, 0.2412, 0.7846], ["S", "8b", 0.1638, 0.024, 0.2892]], "relaxed_in": "r²SCAN+rVV10", "starting_structure": "a calculated one from the Alexandria database"}, "values": {"host_band_gap_eV": 1.99, "stable_charges": [1, -1], "further_charges_may_be_stable": true, "transition_levels": [{"charges": "+1/-1", "above_valence_band_eV": 0.42, "below_conduction_band_eV": 1.57}]}, "ground_state": {"method": "r²SCAN+rVV10", "program": "our DFT code", "energy_above_hull_meV_per_atom": 49, "magnetic_order": "none"}, "notes_on_the_results": {"notes": ["VASP then ran HSE06 on four of the defect's structures and on the perfect cell, with the atoms held. Those are the states that were stable in r²SCAN or might become so, and the hybrid hasn't tested any other charge. The valence-band top is the perfect cell's highest level, moved by r²SCAN's step from its k-point to the true top, and the gap of 2.0 eV is HSE06's by our DFT code. These values leave out spin–orbit coupling, which narrows the ground state's gap by 0.02 eV.", "As the Fermi level rises through the gap, the defect's charge goes from +1 to −1. (+1/−1) lies 0.42 eV above the valence-band top and 1.57 eV below the conduction-band bottom. It takes more than one electron at once, but there the charge 0 lies 0.08 eV higher, so near that a negative U isn't shown.", "Counting from the valence-band top, the study from r²SCAN+rVV10's energies, in the same gap, has (0/−1) at 0.63 eV. That study's energy at a charge of 0 isn't plain r²SCAN's, whose self-interaction tends to spread a carrier. The trapped hole's energy is taken from its orbital, as calculated in the same structure without that carrier.", "At a charge of −1, it has 5 S at 2.53 to 2.88 Å, where La had 7 S at 2.82 to 3.18 Å (of which 2 S are now 3.41 to 3.97 Å away), and lies 0.5 Å off the site. At a charge of +1, it has 6 S at 2.44 to 2.86 Å, where La had 7 S at 2.82 to 3.18 Å (of which 1 S is now 3.88 Å away), and lies 0.7 Å off the site, and one S atom has moved 1.5 Å towards the defect's site, and two S have formed a bond of 2.10 Å.", "With self-interaction taken out, the study in r²SCAN traps a hole 0.63 eV from the valence-band top, at a charge of 0. Methods can differ by half an eV or more on such a carrier, even on one structure.", "Much of the conduction-band bottom lies on La, whose 4f levels r²SCAN+rVV10 misplaces, so the defect's levels are less sure than usual.", "No starting structure put a second hole into the first one's distortion, so a state with two may lie lower than any here, which would deepen its level or add one."]}, "run_times": {"this_property": ["Our DFT code, r²SCAN single point (20 atoms, 16 k-points): 22 s on 4 vCPUs (AMD EPYC).", "Our DFT code, r²SCAN single point (20 atoms, 90 k-points): 33 s on 16 vCPUs (Intel Xeon).", "Our DFT code, r²SCAN single point with band energies, 2 runs (20 atoms, 16 k-points): 20 s (bands at 40 k-points) and 33 s (bands at 48 k-points) on 16 vCPUs (AMD EPYC).", "Our DFT code, HSE06 single point with band energies (20 atoms, 16 k-points, bands at 4 k-points): 3.6 min on 16 vCPUs (AMD EPYC).", "Our DFT code, r²SCAN single point with band energies (20 atoms, 36 k-points, bands at 4 k-points): 49 s on 4 vCPUs (Intel Xeon).", "Our DFT code, r²SCAN DFPT Γ-point phonons, permittivity and Born charges with their ground state (20 atoms, 32 k-points, further k-points of its own for the field's response): 68 s on 16 vCPUs (AMD EPYC).", "pydefect, finite-size charge corrections, 22 runs: 2 to 4 s each on 4 vCPUs (AMD EPYC), summing to 58 s.", "Its runs, timed or not, include those on the perfect crystal, and the semilocal search for the defect's structures."]}}